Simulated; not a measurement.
{"formula": "Nb3Ge", "space_group": "Pm-3n", "property": "relaxed structure and ground state", "method": {"name": "vdW-DF2", "program": "VASP 6.6.1", "in_general": "The crystal is relaxed with density functional theory in VASP, a plane-wave PAW code, using vdW-DF2, a nonlocal van der Waals functional, with spin. DFT starts from a learned potential's guess (PET-MAD or PET-OMat) where that lies near the starting structure, and from the starting structure too where the guess goes far. A few collinear magnetic orders are tried wherever a moment survives, and the relaxation keeps the starting symmetry unless such an order lowers it. All this is at 0 K, for perfectly ordered crystals, without zero-point energy, spin–orbit coupling or a Hubbard U. VASP gives the energies, forces and stresses, and our own optimiser moves the atoms and the cell, with the stress corrected for the finite cutoff."}, "structure": {"cell": {"a": 5.275}, "sites": [["Nb", "6c", 0.25, 0, 0.5], ["Ge", "2a", 0, 0, 0]], "relaxed_in": "vdW-DF2", "starting_structure": "a calculated one from the Materials Project", "before_relaxation": {"space_group": "Pm-3n", "cell": {"a": 5.172}, "sites": [["Nb", "6c", 0.25, 0, 0.5], ["Ge", "2a", 0, 0, 0]]}}, "values": {"volume_Å3_per_atom": 18.35, "density_g_per_cm3": 7.95, "formation_energy_eV_per_atom": -0.107, "band_gap_eV": 0.0, "magnetic_order": "none"}, "notes_on_the_results": {"notes": ["Relaxed Nb₃Ge: space group Pm-3n, 8 atoms in the primitive cell, 18.35 Å³ per atom, 7.95 g/cm³", "Neighbours: Nb has 10 Nb (2 at 2.64 and 8 at 3.23 Å) and 4 Ge at 2.95 Å. Ge has 12 Nb at 2.95 Å [icosahedron].", "Formation energy: −0.107 eV per atom, from bcc Nb (space group Im-3m) and Ge (space group Fd-3m).", "Magnetism: no moments. No lower state came from starting with parallel or opposed spins.", "Band gap (vdW-DF2): none, so it is a metal. The density of states at the Fermi level, averaged over about 0.1 eV, is 1.92 per eV per atom."]}, "run_times": {"this_calculation": ["VASP, vdW-DF2 single point, 6 runs (8 atoms): from 38 s (256 k-points, light settings) to 90 s (256 k-points, spin-polarised, light settings) on 16 vCPUs (AMD EPYC), summing to 7.6 min.", "VASP, vdW-DF2 single point, 3 runs (16 atoms, 128 k-points, spin-polarised, light settings): 4.1 to 18 min each on 32 vCPUs, summing to 33 min.", "The learned potential PET-OMat, finite-difference Hessian to precondition DFT's relaxation (8 atoms): 8 s on 4 vCPUs (AMD EPYC).", "VASP, vdW-DF2 relaxation (8 atoms, 128 k-points, 3 steps): 2.6 min on 16 vCPUs (AMD EPYC).", "VASP, vdW-DF2 single point with band energies (8 atoms, 500 k-points, bands at 48 k-points): 86 s on 16 vCPUs (Intel Xeon).", "Together these used 21 vCPU-hours."]}}